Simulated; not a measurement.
{"formula": "Bi3AlO6", "space_group": "Cmc2_1", "property": "spontaneous polarisation and its reversal", "method": {"name": "r²SCAN, by the Berry phase along a path from a relaxed non-polar structure, at 0 K", "program": "The DFT code, with our own scripts for that structure, the path, the branch and the barrier", "known_error": "No measurement tests this route's polarisation, but those of 22 ferroelectric phases were typically 28% from the measured ones in our tests."}, "notes": ["The polarisation by this route is the change from the reference, a non-polar structure halfway to the reversed crystal, on the one branch that the Berry phase follows over 7 points of a path from there to the crystal, which are interpolated and not relaxed. It is the charge that this route carries, and one that moves other atoms, or turns whole molecules, can give another size or the opposite sign.", "The reference was relaxed with its symmetry held, and is given with its own axes, origin and order of sites.", "The ideal field comes from the path's steepest slope of the energy against the polarisation, with the whole crystal turning over at once. Real crystals switch at far lower fields, by moving the walls between domains, if they don't break down first.", "Of six far references that were found, DFT was given only the one that a learned potential, PET-OMat, chose after relaxing each itself. No value here is the potential's.", "Where a cation has a lone pair, as Pb, Bi and Sn can, r²SCAN can greatly overstate the polar distortion, as it did in PbTiO₃ and Sn₂P₂S₆.", "The values leave out spin–orbit coupling.", "The remaining notes are on the crystal's structure and ground state.", "With spin–orbit coupling a gap in r²SCAN is usually too narrow, so it needn't be nearer the real one than the gap without."], "caution": "Some of these results are doubtful; see the notes after them.", "values": {"spontaneous_polarisation_μC_per_cm2": null, "switching_barrier_upper_bound_meV_per_atom": 303, "polar_well_depth_upper_bound_meV_per_atom": -4.0, "ideal_switching_field_upper_bound_MV_per_cm": 534, "polarisation_by_this_route_μC_per_cm2": 22.6, "its_components_along_the_axes_μC_per_cm2": {"c": 22.6}, "quanta_between_branches_μC_per_cm2": {"c": 29.2}, "shifts_along_the_polarisation_Å": {"Bi1": 0.18, "Bi2": 0.11, "Al": 0.43, "O1": -0.09, "O2": -0.14, "O3": -0.07, "O4": 0.19}, "reference_band_gap_eV": 2.55, "reference_energy_above_the_crystal_meV_per_atom": 193, "reference_structure": {"space_group": "P2_1/m", "cell": {"a": 6.859, "b": 5.548, "c": 8.629, "beta": 102.92}, "sites": [["Bi", "2e", 0.0763, 0.25, 0.3343], ["Bi", "2e", 0.6052, 0.25, 0.9113], ["Bi", "2e", 0.6317, 0.25, 0.4391], ["Al", "2e", 0.1402, 0.25, 0.9454], ["O", "2a", 0, 0, 0], ["O", "2c", 0, 0, 0.5], ["O", "4f", 0.3223, 0.0303, 0.9014], ["O", "4f", 0.3515, 0.0119, 0.3705]]}}, "structure": {"cell": {"a": 9.379, "b": 11.699, "c": 5.453}, "sites": [["Bi", "4a", 0, 0.1037, 0], ["Bi", "8b", 0.1919, 0.3851, -0.0128], ["Al", "4a", 0, 0.3031, 0.5456], ["O", "4a", 0, 0.2757, 0.2301], ["O", "4a", 0, 0.4387, 0.6906], ["O", "8b", 0.1574, 0.246, 0.6874], ["O", "8b", 0.1538, 0.028, 0.2507]], "relaxed_in": "r²SCAN", "starting_structure": "a calculated one from the Alexandria database"}, "ground_state": {"method": "r²SCAN", "program": "dft", "energy_above_hull_meV_per_atom": 85, "magnetic_order": "none"}, "notes_on_the_results": {"notes": ["The polarisation is given as this route's and not as the crystal's, since a path with a barrier of over 300 meV per atom doesn't show that a field could reverse the crystal.", "The shifts of the crystal's sites run from the reference to the crystal, and are measured from the mean of the O atoms. The largest shift in any direction is 1.31 Å, of Al.", "The path has a hump, 49% of the way from the crystal to the reference. It may be far smaller or absent on a better path, and another route could be easier. Without the hump, the barrier would be the reference's own height.", "The path has a gap at every point that was calculated.", "Another reference, in space group C2/c, lies 46.2 meV per atom above the crystal, so the polar well is at most that deep. Its unrelaxed path's barrier is 438 meV per atom. It gives the same polarisation.", "The search went on to far references, which take a large shear, or a shift of over 1.2 Å for some atom or 0.56 Å as a root mean square. Their paths' values are printed only for comparison, since a real crystal may well not switch by so long a route.", "A far one, in space group P2_1/m, lies 4.0 meV per atom below the crystal, which is lower than any near one, and so sets the depth of the polar well. Its unrelaxed path's barrier is 32.3 meV per atom from the crystal's side and 36.3 from that lower structure's, and it carries 35.8 μC/cm².", "A far reference lies below the crystal, so the crystal is at best metastable.", "The remaining notes are on the crystal's structure and ground state.", "Without spin–orbit coupling, a wide gap in r²SCAN of an oxide of Bi is typically within about 10% of the measured edge of absorption."]}, "run_times": {"this_property": ["r²SCAN relaxation, 8 runs (20 atoms): from 5 s (30 k-points, 2 steps) to 19 s (32 k-points, 14 steps) on 16 vCPUs (AMD EPYC), summing to 1.7 min.", "r²SCAN single point (20 atoms, 147 k-points): 12 s on 16 vCPUs (AMD EPYC).", "r²SCAN single point with band energies, 5 runs (20 atoms): from 10 s (36 k-points, bands at 48 k-points) to 17 s (36 k-points, bands at 93 k-points) on 16 vCPUs (AMD EPYC), summing to 63 s.", "r²SCAN single point with band energies, 2 runs (20 atoms): 12 s (30 k-points, bands at 5 k-points) and 16 s (36 k-points, bands at 16 k-points) on 4 vCPUs (AMD EPYC).", "r²SCAN single point with Berry-phase polarisation, 23 runs (20 atoms, 80 k-points): 59 to 92 s each on 4 vCPUs (AMD EPYC), summing to 32 min.", "The learned potential PET-OMat, screening of polarisation-switching paths (20 atoms, 6 paths): 51 s on 4 vCPUs (AMD EPYC).", "Together these used 3.0 vCPU-hours."]}}